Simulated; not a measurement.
{"material": "amorphous Ti₁O₁.₂₂N₀.₅₂ on 4H-SiC", "family": "amorphous insulators on GaN and silicon carbide", "design": {"channel": "4H-SiC", "host": "Ti", "guest": null, "share": 0.1, "nitrogen": 0.3}, "what": "one periodic stack of amorphous Ti₁O₁.₂₂N₀.₅₂ and 4H-SiC(0001), with two interfaces", "formula": "Ti37C120H24N22O53Si120", "method": "Quenched from the melt with the learned potential PET-MAD, and partly relaxed in r²SCAN with the channel's inner planes held. The barriers use this stack's line-up, HSE06 edges for the channel, and dielectric-dependent PBE0 edges for the vibrating glass. The channel is two mirrored halves, whose backs are capped with hydrogen and face each other across a gap.", "check_against_measurements": {"summary": "Barriers for holes were compared with 18 photoemission values from three groups, mostly of simple oxides on GaN. A change of insulator within one group's values was 0.63 eV off, against 1.03 eV for predicting no change, but among the metal oxides alone it was hardly better than predicting no change. Barriers for electrons failed the same check (1.6 eV off, no better than no change), and oxynitrides, the interface's own dipole and the other properties are unchecked.", "properties": {"barrier for holes": {"bar": "missed, with an error in a change of 0.63 eV, where 0.5 was allowed and predicting no change gives 1.03", "least_change_taken_as_resolved": "0.65 eV"}}, "failed": {"barrier for electrons": "an error in a change of 1.63 eV, against a bar of 0.50 and 1.60 for predicting no change"}}, "known_limit": "Against 12 measured cases on GaN and SiC, ten of this method's conduction edges were within about 0.8 eV, as often high as low. MgO's was about 3 eV too low, and that of an oxide of Al and Ti 1.5 eV too high. So a change in the barrier for electrons between insulators was no better than predicting none.", "caveats": ["By our own rule, a cell is partly crystallised if its cations' strongest Bragg peak is over half a perfect crystal's. Glassy ones have 0.15 to 0.4 of it, and some lie between.", "The hybrid's gaps of these glasses can miss those of real films by about 2 eV either way. Silica's is 9.9 eV against a measured 8.9 (Afanas'ev and Stesmans, 2000), and MgO's barriers on GaN are 2.3 eV for holes and 0.1 for electrons, against a measured 1.2 and 2.8 (Supardan and colleagues, 2019)."], "quench_ps": 13.8, "partly_crystallised": false, "strongest_bragg_peak_of_the_cations": 0.336, "barriers_ev": {"electrons": -0.885, "holes": 0.834}, "r2scan_gap_at_one_k_point_ev": 1.623, "largest_force_left_ev_angstrom": 0.083, "structure_from_learned_potential": {"lattice_angstrom": [[9.228, 5.328, 0.0], [-9.228, 5.328, 0.0], [0.0, 0.0, 42.807]], "sites_fractional": [["Si", 0.9999, 0.5002, 0.6404], ["Si", 0.1682, 0.8314, 0.641], ["Si", 0.9998, 0.9991, 0.6393], ["Si", 0.1663, 0.3334, 0.6396], ["Si", 0.3343, 0.6686, 0.6397], ["Si", 0.3335, 0.1683, 0.6411], ["Si", 0.498, 0.4983, 0.6387], ["Si", 0.6655, 0.8358, 0.6405], ["Si", 0.5002, 0.9997, 0.6412], ["Si", 0.6648, 0.3335, 0.6407], ["Si", 0.8325, 0.6629, 0.6405], ["Si", 0.8325, 0.166, 0.6401], ["C", 0.1671, 0.6665, 0.6252], ["C", 0.3331, 0.0005, 0.6265], ["C", 0.167, 0.1669, 0.6255], ["C", 0.3325, 0.5003, 0.6251], ["C", 0.5003, 0.8349, 0.6249], ["C", 0.499, 0.333, 0.6249], ["C", 0.6668, 0.6676, 0.6263], ["C", 0.8329, 0.9995, 0.6253], ["C", 0.6656, 0.1668, 0.626], ["C", 0.832, 0.498, 0.6252], ["C", 0.0002, 0.831, 0.6262], ["C", 0.9997, 0.3329, 0.6254], ["Si", 0.1667, 0.6668, 0.5814], ["Si", 0.3333, 0.0, 0.582], ["Si", 0.1669, 0.1668, 0.5814], ["Si", 0.3329, 0.5, 0.5812], ["Si", 0.5001, 0.834, 0.5813], ["Si", 0.4998, 0.333, 0.5812], ["Si", 0.6669, 0.667, 0.5817], ["Si", 0.833, 0.9999, 0.5814], ["Si", 0.6663, 0.1667, 0.5817], ["Si", 0.833, 0.4994, 0.5814], ["Si", 0.0001, 0.8325, 0.5817], ["Si", 0.9998, 0.3333, 0.5815], ["C", 0.1667, 0.5, 0.5668], ["C", 0.3333, 0.8333, 0.5668], ["C", 0.1667, 1.0, 0.5668], ["C", 0.3333, 0.3333, 0.5668], ["C", 0.5, 0.6667, 0.5668], ["C", 0.5, 0.1667, 0.5668], ["C", 0.6667, 0.5, 0.5668], ["C", 0.8333, 0.8333, 0.5668], ["C", 0.6667, 1.0, 0.5668], ["C", 0.8333, 0.3333, 0.5668], ["C", 0.0, 0.6667, 0.5668], ["C", 0.0, 0.1667, 0.5668], ["Si", 0.1667, 0.5, 0.5225], ["Si", 0.3333, 0.8333, 0.5225], ["Si", 0.1667, 1.0, 0.5225], ["Si", 0.3333, 0.3333, 0.5225], ["Si", 0.5, 0.6667, 0.5225], ["Si", 0.5, 0.1667, 0.5225], ["Si", 0.6667, 0.5, 0.5225], ["Si", 0.8333, 0.8333, 0.5225], ["Si", 0.6667, 1.0, 0.5225], ["Si", 0.8333, 0.3333, 0.5225], ["Si", 0.0, 0.6667, 0.5225], ["Si", 0.0, 0.1667, 0.5225], ["C", 0.1667, 0.6667, 0.5078], ["C", 0.3333, 0.0, 0.5078], ["C", 0.1667, 0.1667, 0.5078], ["C", 0.3333, 0.5, 0.5078], ["C", 0.5, 0.8333, 0.5078], ["C", 0.5, 0.3333, 0.5078], ["C", 0.6667, 0.6667, 0.5078], ["C", 0.8333, 0.0, 0.5078], ["C", 0.6667, 0.1667, 0.5078], ["C", 0.8333, 0.5, 0.5078], ["C", 0.0, 0.8333, 0.5078], ["C", 0.0, 0.3333, 0.5078], ["Si", 0.1667, 0.6667, 0.4637], ["Si", 0.3333, 0.0, 0.4637], ["Si", 0.1667, 0.1667, 0.4637], ["Si", 0.3333, 0.5, 0.4637], ["Si", 0.5, 0.8333, 0.4637], ["Si", 0.5, 0.3333, 0.4637], ["Si", 0.6667, 0.6667, 0.4637], ["Si", 0.8333, 0.0, 0.4637], ["Si", 0.6667, 0.1667, 0.4637], ["Si", 0.8333, 0.5, 0.4637], ["Si", 0.0, 0.8333, 0.4637], ["Si", 0.0, 0.3333, 0.4637], ["C", 1.0, 0.5, 0.4491], ["C", 0.1667, 0.8333, 0.4491], ["C", 0.0, 0.0, 0.4491], ["C", 0.1667, 0.3333, 0.4491], ["C", 0.3333, 0.6667, 0.4491], ["C", 0.3333, 0.1667, 0.4491], ["C", 0.5, 0.5, 0.4491], ["C", 0.6667, 0.8333, 0.4491], ["C", 0.5, 1.0, 0.4491], ["C", 0.6667, 0.3333, 0.4491], ["C", 0.8333, 0.6667, 0.4491], ["C", 0.8333, 0.1667, 0.4491], ["Si", 1.0, 0.5, 0.4049], ["Si", 0.1667, 0.8333, 0.4049], ["Si", 0.0, 0.0, 0.4049], ["Si", 0.1667, 0.3333, 0.4049], ["Si", 0.3333, 0.6667, 0.4049], ["Si", 0.3333, 0.1667, 0.4049], ["Si", 0.5, 0.5, 0.4049], ["Si", 0.6667, 0.8333, 0.4049], ["Si", 0.5, 1.0, 0.4049], ["Si", 0.6667, 0.3333, 0.4049], ["Si", 0.8333, 0.6667, 0.4049], ["Si", 0.8333, 0.1667, 0.4049], ["C", 0.1667, 0.6667, 0.3902], ["C", 0.3333, 0.0, 0.3902], ["C", 0.1667, 0.1667, 0.3902], ["C", 0.3333, 0.5, 0.3902], ["C", 0.5, 0.8333, 0.3902], ["C", 0.5, 0.3333, 0.3902], ["C", 0.6667, 0.6667, 0.3902], ["C", 0.8333, 0.0, 0.3902], ["C", 0.6667, 0.1667, 0.3902], ["C", 0.8333, 0.5, 0.3902], ["C", 0.0, 0.8333, 0.3902], ["C", 0.0, 0.3333, 0.3902], ["H", 0.1667, 0.6667, 0.3652], ["H", 0.3333, 0.0, 0.3652], ["H", 0.1667, 0.1667, 0.3652], ["H", 0.3333, 0.5, 0.3652], ["H", 0.5, 0.8333, 0.3652], ["H", 0.5, 0.3333, 0.3652], ["H", 0.6667, 0.6667, 0.3652], ["H", 0.8333, 0.0, 0.3652], ["H", 0.6667, 0.1667, 0.3652], ["H", 0.8333, 0.5, 0.3652], ["H", 0.0, 0.8333, 0.3652], ["H", 0.0, 0.3333, 0.3652], ["Si", 0.9973, 0.5038, 0.9995], ["Si", 0.1639, 0.8346, 0.9993], ["Si", 0.9985, 0.0019, 0.9989], ["Si", 0.1657, 0.3357, 0.0003], ["Si", 0.3315, 0.6714, 0.9994], ["Si", 0.3298, 0.1691, 0.0003], ["Si", 0.4957, 0.5025, 0.999], ["Si", 0.6655, 0.8388, 0.9998], ["Si", 0.4969, 0.001, 0.0003], ["Si", 0.6642, 0.3402, 0.9996], ["Si", 0.8306, 0.6711, 0.9995], ["Si", 0.8305, 0.1713, 0.9995], ["C", 0.1644, 0.6686, 0.0143], ["C", 0.3307, 0.0017, 0.0142], ["C", 0.1637, 0.1679, 0.0148], ["C", 0.3313, 0.5042, 0.0143], ["C", 0.4985, 0.8357, 0.0149], ["C", 0.497, 0.3357, 0.0143], ["C", 0.6636, 0.6696, 0.0141], ["C", 0.8334, 0.0053, 0.0141], ["C", 0.6636, 0.1707, 0.014], ["C", 0.8313, 0.5039, 0.0147], ["C", 0.9985, 0.8356, 0.0144], ["C", 0.9979, 0.3364, 0.0137], ["Si", 0.1661, 0.6669, 0.0586], ["Si", 0.3327, 0.0001, 0.0586], ["Si", 0.166, 0.1666, 0.0588], ["Si", 0.3333, 0.5011, 0.0585], ["Si", 0.4997, 0.8334, 0.0588], ["Si", 0.4997, 0.3338, 0.0586], ["Si", 0.6661, 0.6672, 0.0584], ["Si", 0.8337, 0.0011, 0.0585], ["Si", 0.6662, 0.1675, 0.0585], ["Si", 0.8331, 0.5009, 0.0587], ["Si", 0.9998, 0.8336, 0.0585], ["Si", 0.9996, 0.3337, 0.0584], ["C", 0.1667, 0.5, 0.0734], ["C", 0.3333, 0.8333, 0.0734], ["C", 0.1667, 1.0, 0.0734], ["C", 0.3333, 0.3333, 0.0734], ["C", 0.5, 0.6667, 0.0734], ["C", 0.5, 0.1667, 0.0734], ["C", 0.6667, 0.5, 0.0734], ["C", 0.8333, 0.8333, 0.0734], ["C", 0.6667, 1.0, 0.0734], ["C", 0.8333, 0.3333, 0.0734], ["C", 0.0, 0.6667, 0.0734], ["C", 0.0, 0.1667, 0.0734], ["Si", 0.1667, 0.5, 0.1176], ["Si", 0.3333, 0.8333, 0.1176], ["Si", 0.1667, 1.0, 0.1176], ["Si", 0.3333, 0.3333, 0.1176], ["Si", 0.5, 0.6667, 0.1176], ["Si", 0.5, 0.1667, 0.1176], ["Si", 0.6667, 0.5, 0.1176], ["Si", 0.8333, 0.8333, 0.1176], ["Si", 0.6667, 1.0, 0.1176], ["Si", 0.8333, 0.3333, 0.1176], ["Si", 0.0, 0.6667, 0.1176], ["Si", 0.0, 0.1667, 0.1176], ["C", 0.1667, 0.6667, 0.1324], ["C", 0.3333, 0.0, 0.1324], ["C", 0.1667, 0.1667, 0.1324], ["C", 0.3333, 0.5, 0.1324], ["C", 0.5, 0.8333, 0.1324], ["C", 0.5, 0.3333, 0.1324], ["C", 0.6667, 0.6667, 0.1324], ["C", 0.8333, 0.0, 0.1324], ["C", 0.6667, 0.1667, 0.1324], ["C", 0.8333, 0.5, 0.1324], ["C", 0.0, 0.8333, 0.1324], ["C", 0.0, 0.3333, 0.1324], ["Si", 0.1667, 0.6667, 0.1765], ["Si", 0.3333, 0.0, 0.1765], ["Si", 0.1667, 0.1667, 0.1765], ["Si", 0.3333, 0.5, 0.1765], ["Si", 0.5, 0.8333, 0.1765], ["Si", 0.5, 0.3333, 0.1765], ["Si", 0.6667, 0.6667, 0.1765], ["Si", 0.8333, 0.0, 0.1765], ["Si", 0.6667, 0.1667, 0.1765], ["Si", 0.8333, 0.5, 0.1765], ["Si", 0.0, 0.8333, 0.1765], ["Si", 0.0, 0.3333, 0.1765], ["C", 1.0, 0.5, 0.191], ["C", 0.1667, 0.8333, 0.191], ["C", 0.0, 0.0, 0.191], ["C", 0.1667, 0.3333, 0.191], ["C", 0.3333, 0.6667, 0.191], ["C", 0.3333, 0.1667, 0.191], ["C", 0.5, 0.5, 0.191], ["C", 0.6667, 0.8333, 0.191], ["C", 0.5, 1.0, 0.191], ["C", 0.6667, 0.3333, 0.191], ["C", 0.8333, 0.6667, 0.191], ["C", 0.8333, 0.1667, 0.191], ["Si", 1.0, 0.5, 0.2353], ["Si", 0.1667, 0.8333, 0.2353], ["Si", 0.0, 0.0, 0.2353], ["Si", 0.1667, 0.3333, 0.2353], ["Si", 0.3333, 0.6667, 0.2353], ["Si", 0.3333, 0.1667, 0.2353], ["Si", 0.5, 0.5, 0.2353], ["Si", 0.6667, 0.8333, 0.2353], ["Si", 0.5, 1.0, 0.2353], ["Si", 0.6667, 0.3333, 0.2353], ["Si", 0.8333, 0.6667, 0.2353], ["Si", 0.8333, 0.1667, 0.2353], ["C", 0.1667, 0.6667, 0.25], ["C", 0.3333, 0.0, 0.25], ["C", 0.1667, 0.1667, 0.25], ["C", 0.3333, 0.5, 0.25], ["C", 0.5, 0.8333, 0.25], ["C", 0.5, 0.3333, 0.25], ["C", 0.6667, 0.6667, 0.25], ["C", 0.8333, 0.0, 0.25], ["C", 0.6667, 0.1667, 0.25], ["C", 0.8333, 0.5, 0.25], ["C", 0.0, 0.8333, 0.25], ["C", 0.0, 0.3333, 0.25], ["H", 0.1667, 0.6667, 0.275], ["H", 0.3333, 0.0, 0.275], ["H", 0.1667, 0.1667, 0.275], ["H", 0.3333, 0.5, 0.275], ["H", 0.5, 0.8333, 0.275], ["H", 0.5, 0.3333, 0.275], ["H", 0.6667, 0.6667, 0.275], ["H", 0.8333, 0.0, 0.275], ["H", 0.6667, 0.1667, 0.275], ["H", 0.8333, 0.5, 0.275], ["H", 0.0, 0.8333, 0.275], ["H", 0.0, 0.3333, 0.275], ["Ti", 0.8242, 0.8524, 0.9368], ["Ti", 0.1426, 0.1616, 0.8651], ["O", 0.6493, 0.3347, 0.6786], ["O", 0.3577, 0.1722, 0.783], ["Ti", 0.1616, 0.8581, 0.8713], ["O", 0.4901, 0.4967, 0.6773], ["O", 0.406, 0.8289, 0.7848], ["O", 0.177, 0.4955, 0.8484], ["Ti", 0.6509, 0.5202, 0.9352], ["Ti", 0.9887, 0.6461, 0.7074], ["Ti", 0.7547, 0.2985, 0.8724], ["O", 0.6956, 0.5486, 0.8462], ["Ti", 0.0115, 0.9966, 0.7187], ["Ti", 0.2652, 0.4432, 0.8187], ["Ti", 0.3185, 0.3313, 0.7103], ["N", 0.9993, 0.9905, 0.9585], ["N", 0.36, 0.5074, 0.7295], ["O", 0.2621, 0.4763, 0.9078], ["Ti", 0.6862, 0.0244, 0.7062], ["O", 0.7809, 0.099, 0.7871], ["O", 0.9612, 0.1357, 0.8558], ["O", 0.4943, 0.9894, 0.9617], ["N", 0.6565, 0.3867, 0.7864], ["N", 0.1628, 0.69, 0.9039], ["Ti", 0.479, 0.3562, 0.7725], ["O", 0.4888, 0.4166, 0.9025], ["N", 0.1652, 0.8314, 0.9584], ["N", 0.6222, 0.7835, 0.7835], ["O", 0.7117, 0.6879, 0.9062], ["N", 0.1909, 0.1792, 0.9073], ["O", 0.3096, 0.3088, 0.8443], ["O", 0.61, 0.8615, 0.8386], ["Ti", 0.0089, 0.8799, 0.8146], ["O", 0.1644, 0.3328, 0.6784], ["O", 0.5456, 0.0916, 0.7952], ["O", 0.8367, 0.9805, 0.733], ["N", 0.5024, 0.0003, 0.6818], ["N", 0.4891, 0.4894, 0.9591], ["O", 0.6882, 0.1079, 0.8587], ["Ti", 0.8324, 0.5181, 0.8077], ["O", 0.4306, 0.4959, 0.7882], ["Ti", 0.7823, 0.7852, 0.7576], ["Ti", 0.7064, 0.2375, 0.7731], ["Ti", 0.5919, 0.9365, 0.8013], ["N", 0.0028, 0.3204, 0.7419], ["N", 0.8423, 0.5074, 0.7304], ["O", 0.3517, 0.9281, 0.8532], ["Ti", 0.0549, 0.5174, 0.7651], ["N", 0.4915, 0.3306, 0.7281], ["O", 0.349, 0.6793, 0.6776], ["O", 0.662, 0.1806, 0.9136], ["Ti", 0.3095, 0.3653, 0.9321], ["O", 0.9992, 0.8222, 0.9049], ["N", 0.6542, 0.155, 0.7316], ["Ti", 0.316, 0.8148, 0.9334], ["O", 0.1647, 0.8965, 0.7946], ["O", 0.9373, 0.3511, 0.8981], ["O", 0.4775, 0.5712, 0.8443], ["Ti", 0.7838, 0.9938, 0.8644], ["O", 0.2303, 0.5545, 0.7853], ["Ti", 0.9972, 0.336, 0.6992], ["Ti", 0.9991, 0.6692, 0.9356], ["O", 0.9967, 0.7189, 0.848], ["O", 0.5523, 0.2529, 0.8656], ["O", 0.1625, 0.1757, 0.7316], ["O", 0.8502, 0.4208, 0.8427], ["N", 0.0008, 0.4991, 0.6801], ["O", 0.832, 0.6441, 0.6788], ["Ti", 0.6842, 0.4924, 0.7104], ["O", 0.1138, 0.2803, 0.8009], ["N", 0.1281, 0.9949, 0.85], ["N", 0.9783, 0.5029, 0.9591], ["N", 0.8335, 0.1635, 0.6803], ["O", 0.8116, 0.7025, 0.7965], ["O", 0.3395, 0.1802, 0.6791], ["Ti", 0.4193, 0.6605, 0.7664], ["O", 0.8129, 0.18, 0.9606], ["N", 0.6575, 0.651, 0.7297], ["O", 0.0022, 0.9952, 0.6771], ["Ti", 0.8363, 0.6603, 0.8793], ["N", 0.8143, 0.5062, 0.9065], ["Ti", 0.3233, 0.8274, 0.7093], ["O", 0.1765, 0.3362, 0.9624], ["Ti", 0.8281, 0.351, 0.9356], ["O", 0.0047, 0.6301, 0.7867], ["N", 0.8261, 0.677, 0.9589], ["O", 0.9692, 0.8203, 0.732], ["Ti", 0.1729, 0.0341, 0.9353], ["O", 0.1574, 0.6691, 0.7314], ["Ti", 0.5006, 0.6533, 0.7043], ["Ti", 0.6518, 0.7065, 0.8255], ["O", 0.965, 0.9858, 0.7861], ["O", 0.3174, 0.1673, 0.9616], ["Ti", 0.9728, 0.169, 0.7734], ["O", 0.8204, 0.8358, 0.8494], ["N", 0.3466, 0.9842, 0.7337], ["O", 0.7858, 0.9792, 0.9068], ["O", 0.8884, 0.3762, 0.7881], ["Ti", 0.3456, 0.9935, 0.7786], ["Ti", 0.4763, 0.048, 0.8815], ["Ti", 0.1291, 0.5032, 0.889], ["O", 0.3304, 0.6904, 0.9611], ["Ti", 0.5002, 0.4104, 0.8614], ["O", 0.3068, 0.9909, 0.9068], ["Ti", 0.4937, 0.1511, 0.7099], ["Ti", 0.6525, 0.0079, 0.9352], ["N", 0.6801, 0.8656, 0.9598], ["O", 0.479, 0.7965, 0.7289], ["O", 0.4951, 0.9035, 0.9064], ["O", 0.1727, 0.8178, 0.6794], ["O", 0.6566, 0.8408, 0.6787], ["O", 0.6726, 0.3609, 0.9607]]}, "structure_after_r2scan": {"lattice_angstrom": [[9.228, 5.328, 0.0], [-9.228, 5.328, 0.0], [0.0, 0.0, 42.807]], "sites_fractional": [["Si", 0.0008, 0.4983, 0.6406], ["Si", 0.1692, 0.83, 0.641], ["Si", 0.0012, 0.9974, 0.6391], ["Si", 0.1679, 0.3312, 0.6397], ["Si", 0.3354, 0.667, 0.6397], ["Si", 0.3342, 0.1665, 0.6416], ["Si", 0.4995, 0.4965, 0.6386], ["Si", 0.6666, 0.8336, 0.6403], ["Si", 0.5016, 0.9979, 0.6411], ["Si", 0.6655, 0.3313, 0.6406], ["Si", 0.8343, 0.6618, 0.6404], ["Si", 0.8343, 0.164, 0.6403], ["C", 0.1678, 0.6649, 0.6255], ["C", 0.3341, 0.9992, 0.6269], ["C", 0.168, 0.1653, 0.6257], ["C", 0.3335, 0.4987, 0.6254], ["C", 0.5012, 0.8331, 0.625], ["C", 0.4998, 0.3311, 0.6252], ["C", 0.6681, 0.6659, 0.6265], ["C", 0.8342, 0.9977, 0.6255], ["C", 0.6674, 0.1654, 0.6262], ["C", 0.8331, 0.4966, 0.6255], ["C", 0.0014, 0.8297, 0.6263], ["C", 0.0012, 0.3314, 0.6258], ["Si", 0.1668, 0.6664, 0.5815], ["Si", 0.3335, 0.9998, 0.5821], ["Si", 0.1672, 0.1666, 0.5815], ["Si", 0.333, 0.4997, 0.5813], ["Si", 0.5002, 0.8337, 0.5813], ["Si", 0.4997, 0.3326, 0.5813], ["Si", 0.6671, 0.6667, 0.5817], ["Si", 0.8331, 0.9996, 0.5814], ["Si", 0.6666, 0.1664, 0.5818], ["Si", 0.8332, 0.4991, 0.5815], ["Si", 0.0003, 0.8322, 0.5817], ["Si", 1.0, 0.333, 0.5815], ["C", 0.1667, 0.5, 0.5668], ["C", 0.3333, 0.8333, 0.5668], ["C", 0.1667, 1.0, 0.5668], ["C", 0.3333, 0.3333, 0.5668], ["C", 0.5, 0.6667, 0.5668], ["C", 0.5, 0.1667, 0.5668], ["C", 0.6667, 0.5, 0.5668], ["C", 0.8333, 0.8333, 0.5668], ["C", 0.6667, 1.0, 0.5668], ["C", 0.8333, 0.3333, 0.5668], ["C", 0.0, 0.6667, 0.5668], ["C", 0.0, 0.1667, 0.5668], ["Si", 0.1667, 0.5, 0.5225], ["Si", 0.3333, 0.8333, 0.5225], ["Si", 0.1667, 1.0, 0.5225], ["Si", 0.3333, 0.3333, 0.5225], ["Si", 0.5, 0.6667, 0.5225], ["Si", 0.5, 0.1667, 0.5225], ["Si", 0.6667, 0.5, 0.5225], ["Si", 0.8333, 0.8333, 0.5225], ["Si", 0.6667, 1.0, 0.5225], ["Si", 0.8333, 0.3333, 0.5225], ["Si", 0.0, 0.6667, 0.5225], ["Si", 0.0, 0.1667, 0.5225], ["C", 0.1667, 0.6667, 0.5078], ["C", 0.3333, 0.0, 0.5078], ["C", 0.1667, 0.1667, 0.5078], ["C", 0.3333, 0.5, 0.5078], ["C", 0.5, 0.8333, 0.5078], ["C", 0.5, 0.3333, 0.5078], ["C", 0.6667, 0.6667, 0.5078], ["C", 0.8333, 0.0, 0.5078], ["C", 0.6667, 0.1667, 0.5078], ["C", 0.8333, 0.5, 0.5078], ["C", 0.0, 0.8333, 0.5078], ["C", 0.0, 0.3333, 0.5078], ["Si", 0.1667, 0.6667, 0.4637], ["Si", 0.3333, 0.0, 0.4637], ["Si", 0.1667, 0.1667, 0.4637], ["Si", 0.3333, 0.5, 0.4637], ["Si", 0.5, 0.8333, 0.4637], ["Si", 0.5, 0.3333, 0.4637], ["Si", 0.6667, 0.6667, 0.4637], ["Si", 0.8333, 0.0, 0.4637], ["Si", 0.6667, 0.1667, 0.4637], ["Si", 0.8333, 0.5, 0.4637], ["Si", 0.0, 0.8333, 0.4637], ["Si", 0.0, 0.3333, 0.4637], ["C", 1.0, 0.5, 0.4491], ["C", 0.1667, 0.8333, 0.4491], ["C", 0.0, 0.0, 0.4491], ["C", 0.1667, 0.3333, 0.4491], ["C", 0.3333, 0.6667, 0.4491], ["C", 0.3333, 0.1667, 0.4491], ["C", 0.5, 0.5, 0.4491], ["C", 0.6667, 0.8333, 0.4491], ["C", 0.5, 1.0, 0.4491], ["C", 0.6667, 0.3333, 0.4491], ["C", 0.8333, 0.6667, 0.4491], ["C", 0.8333, 0.1667, 0.4491], ["Si", 1.0, 0.5, 0.4049], ["Si", 0.1667, 0.8333, 0.4049], ["Si", 0.0, 0.0, 0.4049], ["Si", 0.1667, 0.3333, 0.4049], ["Si", 0.3333, 0.6667, 0.4049], ["Si", 0.3333, 0.1667, 0.4049], ["Si", 0.5, 0.5, 0.4049], ["Si", 0.6667, 0.8333, 0.4049], ["Si", 0.5, 1.0, 0.4049], ["Si", 0.6667, 0.3333, 0.4049], ["Si", 0.8333, 0.6667, 0.4049], ["Si", 0.8333, 0.1667, 0.4049], ["C", 0.1667, 0.6667, 0.3902], ["C", 0.3333, 0.0, 0.3902], ["C", 0.1667, 0.1667, 0.3902], ["C", 0.3333, 0.5, 0.3902], ["C", 0.5, 0.8333, 0.3902], ["C", 0.5, 0.3333, 0.3902], ["C", 0.6667, 0.6667, 0.3902], ["C", 0.8333, 0.0, 0.3902], ["C", 0.6667, 0.1667, 0.3902], ["C", 0.8333, 0.5, 0.3902], ["C", 0.0, 0.8333, 0.3902], ["C", 0.0, 0.3333, 0.3902], ["H", 0.1667, 0.6667, 0.3652], ["H", 0.3333, 0.0, 0.3652], ["H", 0.1667, 0.1667, 0.3652], ["H", 0.3333, 0.5, 0.3652], ["H", 0.5, 0.8333, 0.3652], ["H", 0.5, 0.3333, 0.3652], ["H", 0.6667, 0.6667, 0.3652], ["H", 0.8333, 0.0, 0.3652], ["H", 0.6667, 0.1667, 0.3652], ["H", 0.8333, 0.5, 0.3652], ["H", 0.0, 0.8333, 0.3652], ["H", 0.0, 0.3333, 0.3652], ["Si", 0.998, 0.502, 0.9999], ["Si", 0.1653, 0.833, 0.9994], ["Si", 0.9999, 0.0004, 0.999], ["Si", 0.1673, 0.3342, 0.0001], ["Si", 0.3327, 0.6697, 0.9999], ["Si", 0.3304, 0.1672, 0.0002], ["Si", 0.4964, 0.5, 0.9992], ["Si", 0.6668, 0.8373, 0.0003], ["Si", 0.4988, 0.9997, 0.0005], ["Si", 0.6653, 0.338, 1.0], ["Si", 0.8317, 0.6692, 0.0], ["Si", 0.8314, 0.1696, 0.9998], ["C", 0.1655, 0.6673, 0.0145], ["C", 0.3323, 0.0008, 0.014], ["C", 0.1651, 0.1669, 0.0148], ["C", 0.3322, 0.5027, 0.0143], ["C", 0.4994, 0.8344, 0.0151], ["C", 0.4976, 0.3335, 0.0143], ["C", 0.6641, 0.6679, 0.0142], ["C", 0.8348, 0.0043, 0.0143], ["C", 0.6647, 0.1694, 0.0141], ["C", 0.8319, 0.5021, 0.015], ["C", 0.9998, 0.8343, 0.0146], ["C", 0.9995, 0.3348, 0.0137], ["Si", 0.1662, 0.6666, 0.0586], ["Si", 0.3329, 0.9999, 0.0586], ["Si", 0.166, 0.1662, 0.0587], ["Si", 0.3334, 0.5008, 0.0585], ["Si", 0.4999, 0.8331, 0.0589], ["Si", 0.4996, 0.3332, 0.0586], ["Si", 0.666, 0.6667, 0.0585], ["Si", 0.8341, 0.001, 0.0585], ["Si", 0.6661, 0.1672, 0.0586], ["Si", 0.8331, 0.5006, 0.0588], ["Si", 0.0, 0.8333, 0.0586], ["Si", 0.9999, 0.3334, 0.0584], ["C", 0.1667, 0.5, 0.0734], ["C", 0.3333, 0.8333, 0.0734], ["C", 0.1667, 1.0, 0.0734], ["C", 0.3333, 0.3333, 0.0734], ["C", 0.5, 0.6667, 0.0734], ["C", 0.5, 0.1667, 0.0734], ["C", 0.6667, 0.5, 0.0734], ["C", 0.8333, 0.8333, 0.0734], ["C", 0.6667, 1.0, 0.0734], ["C", 0.8333, 0.3333, 0.0734], ["C", 0.0, 0.6667, 0.0734], ["C", 0.0, 0.1667, 0.0734], ["Si", 0.1667, 0.5, 0.1176], ["Si", 0.3333, 0.8333, 0.1176], ["Si", 0.1667, 1.0, 0.1176], ["Si", 0.3333, 0.3333, 0.1176], ["Si", 0.5, 0.6667, 0.1176], ["Si", 0.5, 0.1667, 0.1176], ["Si", 0.6667, 0.5, 0.1176], ["Si", 0.8333, 0.8333, 0.1176], ["Si", 0.6667, 1.0, 0.1176], ["Si", 0.8333, 0.3333, 0.1176], ["Si", 0.0, 0.6667, 0.1176], ["Si", 0.0, 0.1667, 0.1176], ["C", 0.1667, 0.6667, 0.1324], ["C", 0.3333, 0.0, 0.1324], ["C", 0.1667, 0.1667, 0.1324], ["C", 0.3333, 0.5, 0.1324], ["C", 0.5, 0.8333, 0.1324], ["C", 0.5, 0.3333, 0.1324], ["C", 0.6667, 0.6667, 0.1324], ["C", 0.8333, 0.0, 0.1324], ["C", 0.6667, 0.1667, 0.1324], ["C", 0.8333, 0.5, 0.1324], ["C", 0.0, 0.8333, 0.1324], ["C", 0.0, 0.3333, 0.1324], ["Si", 0.1667, 0.6667, 0.1765], ["Si", 0.3333, 0.0, 0.1765], ["Si", 0.1667, 0.1667, 0.1765], ["Si", 0.3333, 0.5, 0.1765], ["Si", 0.5, 0.8333, 0.1765], ["Si", 0.5, 0.3333, 0.1765], ["Si", 0.6667, 0.6667, 0.1765], ["Si", 0.8333, 0.0, 0.1765], ["Si", 0.6667, 0.1667, 0.1765], ["Si", 0.8333, 0.5, 0.1765], ["Si", 0.0, 0.8333, 0.1765], ["Si", 0.0, 0.3333, 0.1765], ["C", 1.0, 0.5, 0.191], ["C", 0.1667, 0.8333, 0.191], ["C", 0.0, 0.0, 0.191], ["C", 0.1667, 0.3333, 0.191], ["C", 0.3333, 0.6667, 0.191], ["C", 0.3333, 0.1667, 0.191], ["C", 0.5, 0.5, 0.191], ["C", 0.6667, 0.8333, 0.191], ["C", 0.5, 1.0, 0.191], ["C", 0.6667, 0.3333, 0.191], ["C", 0.8333, 0.6667, 0.191], ["C", 0.8333, 0.1667, 0.191], ["Si", 1.0, 0.5, 0.2353], ["Si", 0.1667, 0.8333, 0.2353], ["Si", 0.0, 0.0, 0.2353], ["Si", 0.1667, 0.3333, 0.2353], ["Si", 0.3333, 0.6667, 0.2353], ["Si", 0.3333, 0.1667, 0.2353], ["Si", 0.5, 0.5, 0.2353], ["Si", 0.6667, 0.8333, 0.2353], ["Si", 0.5, 1.0, 0.2353], ["Si", 0.6667, 0.3333, 0.2353], ["Si", 0.8333, 0.6667, 0.2353], ["Si", 0.8333, 0.1667, 0.2353], ["C", 0.1667, 0.6667, 0.25], ["C", 0.3333, 0.0, 0.25], ["C", 0.1667, 0.1667, 0.25], ["C", 0.3333, 0.5, 0.25], ["C", 0.5, 0.8333, 0.25], ["C", 0.5, 0.3333, 0.25], ["C", 0.6667, 0.6667, 0.25], ["C", 0.8333, 0.0, 0.25], ["C", 0.6667, 0.1667, 0.25], ["C", 0.8333, 0.5, 0.25], ["C", 0.0, 0.8333, 0.25], ["C", 0.0, 0.3333, 0.25], ["H", 0.1667, 0.6667, 0.275], ["H", 0.3333, 0.0, 0.275], ["H", 0.1667, 0.1667, 0.275], ["H", 0.3333, 0.5, 0.275], ["H", 0.5, 0.8333, 0.275], ["H", 0.5, 0.3333, 0.275], ["H", 0.6667, 0.6667, 0.275], ["H", 0.8333, 0.0, 0.275], ["H", 0.6667, 0.1667, 0.275], ["H", 0.8333, 0.5, 0.275], ["H", 0.0, 0.8333, 0.275], ["H", 0.0, 0.3333, 0.275], ["Ti", 0.8251, 0.847, 0.9374], ["Ti", 0.1489, 0.1538, 0.8639], ["O", 0.6507, 0.3299, 0.6789], ["O", 0.3783, 0.1788, 0.7841], ["Ti", 0.1656, 0.852, 0.8709], ["O", 0.4941, 0.4948, 0.6776], ["O", 0.4302, 0.8392, 0.7846], ["O", 0.1868, 0.4898, 0.8488], ["Ti", 0.6554, 0.5182, 0.9359], ["Ti", 0.9901, 0.643, 0.7078], ["Ti", 0.7632, 0.2841, 0.8719], ["O", 0.7002, 0.5404, 0.8469], ["Ti", 0.0141, 0.992, 0.7183], ["Ti", 0.2843, 0.4483, 0.8195], ["Ti", 0.3198, 0.3263, 0.711], ["N", 0.002, 0.9856, 0.9585], ["N", 0.361, 0.5015, 0.7296], ["O", 0.2652, 0.468, 0.9081], ["Ti", 0.6913, 0.0191, 0.7055], ["O", 0.8071, 0.1065, 0.7859], ["O", 0.9655, 0.1257, 0.8558], ["O", 0.4991, 0.9868, 0.962], ["N", 0.6721, 0.384, 0.7867], ["N", 0.1666, 0.6839, 0.9051], ["Ti", 0.4972, 0.3611, 0.7728], ["O", 0.4943, 0.4073, 0.9032], ["N", 0.1679, 0.8297, 0.9584], ["N", 0.6386, 0.7874, 0.783], ["O", 0.715, 0.6831, 0.907], ["N", 0.194, 0.1693, 0.9065], ["O", 0.3189, 0.3038, 0.8446], ["O", 0.6205, 0.8572, 0.8376], ["Ti", 0.0279, 0.8689, 0.811], ["O", 0.1663, 0.3297, 0.6788], ["O", 0.5723, 0.1, 0.7951], ["O", 0.8412, 0.9732, 0.7327], ["N", 0.5054, 0.9976, 0.6821], ["N", 0.491, 0.484, 0.9591], ["O", 0.6933, 0.0958, 0.8586], ["Ti", 0.8445, 0.5161, 0.8087], ["O", 0.4537, 0.505, 0.7893], ["Ti", 0.7897, 0.7776, 0.7571], ["Ti", 0.733, 0.2428, 0.7718], ["Ti", 0.6187, 0.9466, 0.8007], ["N", 0.0115, 0.3278, 0.7427], ["N", 0.8391, 0.5096, 0.7305], ["O", 0.355, 0.9174, 0.8536], ["Ti", 0.0765, 0.531, 0.7667], ["N", 0.4964, 0.3294, 0.7283], ["O", 0.3497, 0.6768, 0.6779], ["O", 0.6706, 0.1772, 0.9133], ["Ti", 0.3122, 0.3556, 0.9322], ["O", 0.0048, 0.8181, 0.905], ["N", 0.661, 0.151, 0.7316], ["Ti", 0.3225, 0.8109, 0.9336], ["O", 0.1955, 0.9016, 0.7944], ["O", 0.9436, 0.3477, 0.8982], ["O", 0.4835, 0.5659, 0.8454], ["Ti", 0.7898, 0.9812, 0.8647], ["O", 0.2503, 0.5639, 0.7864], ["Ti", 0.0025, 0.3357, 0.6993], ["Ti", 0.0071, 0.6686, 0.9359], ["O", 0.0012, 0.7096, 0.8487], ["O", 0.558, 0.2435, 0.866], ["O", 0.1541, 0.1734, 0.7344], ["O", 0.8564, 0.4143, 0.8435], ["N", 0.0025, 0.4959, 0.6807], ["O", 0.8358, 0.6441, 0.6789], ["Ti", 0.6833, 0.4924, 0.7092], ["O", 0.1348, 0.284, 0.8001], ["N", 0.1324, 0.9852, 0.8487], ["N", 0.9798, 0.5007, 0.9594], ["N", 0.8383, 0.1606, 0.681], ["O", 0.816, 0.6953, 0.7969], ["O", 0.3395, 0.1777, 0.6799], ["Ti", 0.4395, 0.672, 0.7664], ["O", 0.8137, 0.1764, 0.9611], ["N", 0.6564, 0.6492, 0.7296], ["O", 0.0063, 0.9944, 0.6771], ["Ti", 0.8401, 0.6589, 0.8792], ["N", 0.8201, 0.5043, 0.9076], ["Ti", 0.3288, 0.8304, 0.7083], ["O", 0.1802, 0.3327, 0.9623], ["Ti", 0.8296, 0.3538, 0.9352], ["O", 0.0195, 0.6418, 0.7885], ["N", 0.8274, 0.6742, 0.9593], ["O", 0.9759, 0.8174, 0.7323], ["Ti", 0.1728, 0.025, 0.9351], ["O", 0.1596, 0.6674, 0.7321], ["Ti", 0.4976, 0.6479, 0.7038], ["Ti", 0.6555, 0.6979, 0.8253], ["O", 0.9824, 0.9795, 0.7859], ["O", 0.3152, 0.162, 0.9613], ["Ti", 0.0036, 0.1767, 0.7711], ["O", 0.8175, 0.8196, 0.852], ["N", 0.3554, 0.9855, 0.7332], ["O", 0.7888, 0.9735, 0.9075], ["O", 0.9093, 0.3891, 0.789], ["Ti", 0.373, 0.0023, 0.7779], ["Ti", 0.4788, 0.0392, 0.8815], ["Ti", 0.1349, 0.4983, 0.8892], ["O", 0.3334, 0.6874, 0.9615], ["Ti", 0.5072, 0.399, 0.8622], ["O", 0.3108, 0.9844, 0.9066], ["Ti", 0.5052, 0.1534, 0.7096], ["Ti", 0.6603, 0.0074, 0.9358], ["N", 0.6838, 0.8622, 0.9603], ["O", 0.4826, 0.7942, 0.7287], ["O", 0.4989, 0.8985, 0.9072], ["O", 0.1741, 0.817, 0.6798], ["O", 0.6579, 0.8385, 0.6788], ["O", 0.6743, 0.3575, 0.961]]}, "definitions": "The barrier for holes is the channel's valence edge less the insulator's, and that for electrons is the insulator's conduction edge less the channel's. By our own rule, the glass's valence edge passes over one filled level for every 20 anions, which in oxides usually puts it 0.2 to 0.7 eV under the highest, and with nitrogen can put it further. Its conduction edge passes over up to as many empty levels that are spread over fewer than ten atoms.", "run_times": ["r²SCAN and HSE06 on the channel's crystal (8 atoms): 8 s on 16 vCPUs (Intel Xeon).", "melt, quench and vibrations of the glass with PET-MAD, 6 runs (107 atoms): 1,959 to 2,448 s each on 4 vCPUs (AMD EPYC).", "r²SCAN relaxation of the glass in the DFT code, 6 runs (107 atoms): 174 to 356 s each on 16 vCPUs (AMD EPYC).", "levels of the glass in the DFT code, once with HSE06 and twice with dielectric-dependent PBE0, 6 runs (107 atoms): 289 to 565 s each on 16 vCPUs (AMD EPYC).", "melt and quench of the insulator on the channel with PET-MAD, 10 runs (280 atoms): 668 to 1,707 s each on 16 vCPUs (AMD EPYC, Intel Xeon).", "r²SCAN relaxation of the stack in the DFT code, 10 runs (376 atoms): 231 to 382 s each on 16 vCPUs (AMD EPYC, Intel Xeon)."]}